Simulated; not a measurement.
{"formula": "K2Np3O8(SeO3)2", "space_group": "P-1", "property": "Mössbauer parameters", "of": {"nucleus": "237Np"}, "method": {"name": "r²SCAN", "program": "dft", "known_error": "In our tests its isomer shifts missed 6 measured ones by 6 mm/s on average, of a range of 92."}, "notes": ["The parameters are for atoms at rest. They are calculated with harder PAW data than usual. Velocities are for the γ ray of 59.54 keV. They are calculated without the U, on the structure and in the magnetic order that r²SCAN+U gave. The coupling is eQVzz, for the ground level's tabulated quadrupole moment Q of +3886 mb (Stone, IAEA, INDC(NDS)-0833, 2021). A site's number counts its element's sites in the structure's order.", "The isomer shift is against NpAl₂, from the density at the nucleus by a straight line that is fitted to the measured shifts of 6 sites. So few sites, of which only one is in a metal, make the known error itself unsure. The one of Np(VI) was missed by 16 mm/s when it was left out of the fit. We haven't compared this nucleus's calculated couplings with measured ones.", "Spin–orbit coupling is left out, which can move the gradients at and beside Np. In our tests it moved some heavy elements' by next to nothing, and Bi's in Bi₂Se₃ by over half.", "The gradients are those of the magnetic state, whose order, uneven filling of the orbitals or slight distortion can give a site a gradient or an asymmetry that the structure's symmetry forbids.", "The remaining notes are on the crystal's structure and ground state.", "The ground state's moments on neptunium are the spins alone, without the orbital moments that spin–orbit coupling brings. The real moments on neptunium, and their order, may be quite different, or they may vanish.", "With spin–orbit coupling a gap in r²SCAN+U is usually too narrow, so it needn't be nearer the real one than the gap without.", "r²SCAN+U can choose the wrong magnetic order, or give one to a crystal that really has none."], "caution": "The crystal's structure or ground state is in some doubt; see the notes after the results.", "values": {"sites": {"Np1": {"isomer_shift_mm_per_s": -44, "quadrupole_coupling_mm_per_s": null}, "Np2": {"isomer_shift_mm_per_s": -50, "quadrupole_coupling_mm_per_s": null}}, "mean_isomer_shift_mm_per_s": -48}, "structure": {"cell": {"a": 7.014, "b": 6.882, "c": 8.16, "alpha": 105.43, "beta": 102.3, "gamma": 101.13}, "sites": [["K", "2i", 0.289, 0.6221, 0.1559], ["Np", "1a", 0, 0, 0], ["Np", "2i", 0.4088, 0.8203, 0.7711], ["Se", "2i", 0.1604, 0.3152, 0.4434], ["O", "2i", 0.0452, 0.7267, 0.7305], ["O", "2i", 0.0515, 0.2195, 0.9242], ["O", "2i", 0.271, 0.571, 0.4808], ["O", "2i", 0.3128, 0.9705, 0.0134], ["O", "2i", 0.2841, 0.1883, 0.3104], ["O", "2i", 0.3875, 0.0287, 0.6847], ["O", "2i", 0.4258, 0.6051, 0.8513]], "relaxed_in": "r²SCAN+U (U = 1 eV on Np)", "starting_structure": "a guess, made by putting other elements into another crystal's structure, and relaxing or resizing it with learned potentials"}, "ground_state": {"method": "r²SCAN+U", "program": "dft", "energy_above_hull_meV_per_atom": 0, "magnetic_order": "ferrimagnetic", "kind_of_order_is_decided_in_this_method": false}, "notes_on_the_results": {"notes": ["At Np1 the calculation gives a quadrupole coupling eQVzz of ±178.01 mm/s, from Vzz = ±91.0 and η = 1.00, with Vzz in 10²¹ V/m².", "At Np2 the calculation gives a quadrupole coupling eQVzz of +217.24 mm/s, from Vzz = +111 towards a neighbouring O and η = 0.15, with Vzz in 10²¹ V/m².", "No quadrupole coupling is given as a value, since the f shell may be partly filled, and this calculation can't be relied on for which of its orbitals are filled.", "No hyperfine field is given, since at Np it usually comes mostly from the 5f electrons' orbital moment, which needs spin–orbit coupling.", "The remaining notes are on the crystal's structure and ground state.", "The crystal's relaxation moved far from the starting structure.", "The magnetic order is undecided, since the lowest states are too close to rank with confidence.", "The electrons with a U may settle in several states, and this is the lowest that a search found in this cell."]}, "run_times": {"this_property": ["r²SCAN single point, 2 runs (21 atoms, spin-polarised): 91 s (36 k-points) and 3.7 min (120 k-points) on 16 vCPUs (Intel Xeon).", "r²SCAN single point with electric field gradients (21 atoms, 120 k-points, spin-polarised, 800 eV cutoff): 7.1 min on 16 vCPUs (Intel Xeon).", "Together these used 3.3 vCPU-hours."]}}